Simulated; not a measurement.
{"property": "XPS core-level shifts at a defect", "host": "bulk 2H-WSe₂", "formula": "WSe2", "space_group": "P6_3/mmc", "defect": "an interstitial H", "symbol": "H_i(+1)", "charge": 1, "series": ["Core-level shifts of the host's atoms around an interstitial guest in bulk 2H-WSe₂"], "method": "Every value is calculated by DFT, and not measured, in the plane-wave PAW program VASP 6.6.1. The cell has 120 sites, on the measured lattice (Schutte et al., Journal of Solid State Chemistry, 1987, doi:10.1016/0022-4596(87)90057-0), with one mean-value k-point, a cutoff of 320 eV and the PAW files H, Se_GW and W_sv. The start is the lowest state of this charge in an earlier search of many sites, shapes and spins, in r²SCAN and HSE06. Its relaxation is in the meta-GGA r²SCAN, as a closed shell. That state's bonds, charges and core levels are used to choose at most three atoms, within 5.5 Å of the defect. On that structure, r²SCAN, the screened hybrid HSE06 and the GGA PBEsol give each one's binding energy as the difference of two total energies (ΔSCF), without and with a whole core hole. Its electron leaves the cell, the valence electrons relax, and the atoms and the other core electrons are held. The hole has no spin, and there is no spin–orbit coupling. Such an energy holds a constant of the PAW file, so only its shift is given, from a reference in the same supercell. Our own code aligns each cell with the perfect one by its far atoms' core levels, and takes out the potential of a charged defect's images, as Kumagai and Oba's point charges (Phys. Rev. B 89, 195205) in the crystal's calculated static permittivity. Bader charges are from critic2, with the smooth valence density summed in the whole density's basins, so they can differ from all-electron ones. The warm-ups start from neutral atoms' density, which in a charged cell draws a harmless warning from VASP's mixer (BRMIX).", "definitions": "A positive shift is to a higher binding energy. It's that between two peaks of one sample, with one Fermi level, in the limit of few defects. A defect that moves the Fermi level also moves all the peaks together, which isn't counted. A charged defect's own potential is counted, with no screening by free carriers or by a nearby defect of the other sign. The initial-state part is from the Kohn–Sham core level in the ground state, and the screening part is the rest, which is negative where the electrons screen the hole better than at the reference. The final state is the one that an SCF with a closed shell reached, and there are no satellites, widths or intensities. Few atoms lie beside a dilute defect, so a shift doesn't show that its peak could be seen. A small v is a vacancy.", "lab_check": "This method missed its lab check, whose mark was a mean miss of 25%. On 36 shifts of a host's atom with one or two known bonds changed, r²SCAN's mean miss was 0.63 eV, or 56% of the measured shifts' mean size (59% in HSE06 and 52% in PBEsol). Of the 34 that were measured at 0.3 eV or more, it gave 33 the right sign and 1 almost no shift, but it gave the smaller shift of Si–H in silicon the wrong sign. All are lines of O, C, Si, Ge or As, so no metal's line was checked, and none was measured at a lone defect in a bulk crystal. They are of the same bond at a surface, at an interface or in a film, where its strain, screening and charge differ. Our shift was too large in 13 of the 14 where our defect was charged (mostly O–H), and too small in 15 of the 22 where it was neutral. On 6 shifts between two forms of a guest, mostly in heavily doped or implanted samples, r²SCAN's mean miss was 2.55 eV (89%), with every sign right. Most of that miss is from two shifts in SiO₂ between forms of opposite charge, which it made about 2.5 times too large.", "known_error": "In our tests in r²SCAN, a cell about twice as large moved 35 shifts at 16 charged defects by a mean 0.02 eV (1.5% of their mean size) and at most 0.08, and 12 shifts at 6 neutral ones by a mean 0.04 eV (6%) and at most 0.15, at a deep defect in silicon. A cutoff of 600 eV with harder PAW files for the light elements moved 20 shifts by a mean 0.01 eV (0.7%). Like atoms' core levels in the perfect cells differ by up to 0.04 eV, and mostly by under 0.01, so a shift of under 0.1 eV means little. Searching 61 defects again, with three times the random moves, found a lower state at 7 of their 183 stable charges (4%).", "notes": ["H has no core level."], "lines": [{"line": "W 4f", "atom": "W2", "which": "the W whose bonds the defect changes most, or one of several such, which is on or near a site of its own, 1.9 Å from the nearest part of the defect", "neighbours_in_r²SCAN": "1 H at 1.91 Å and 6 Se at 2.52 to 2.55 Å", "Bader_charge_in_r²SCAN_e": 1.16, "against": "the line of W in the perfect crystal", "shift_eV": {"r²SCAN": 0.72, "HSE06": 0.73, "PBEsol": 0.67}, "agreement_between_methods": "The three methods agree on the sign. They span 0.06 eV, or 8% of their mean size.", "parts_in_r²SCAN_eV": {"initial_state": 0.7, "screening": 0.02}, "alignment_and_images_included_in_r²SCAN_eV": 0.26, "reference_sites_in_r²SCAN": [{"neighbours": "6 Se at 2.52 Å", "Bader_charge_e": 1.08}]}, {"line": "Se 3d", "atom": "Se9", "which": "of the Se at and around the defect, the one with the largest initial-state shift, which is on or near a site of its own, 2.6 Å from the nearest part of the defect", "neighbours_in_r²SCAN": "3 W at 2.53 to 2.55 Å", "Bader_charge_in_r²SCAN_e": -0.49, "against": "the line of Se in the perfect crystal", "shift_eV": {"r²SCAN": 0.46, "HSE06": 0.47, "PBEsol": 0.45}, "agreement_between_methods": "The three methods agree on the sign. They span 0.02 eV, or 4% of their mean size.", "parts_in_r²SCAN_eV": {"initial_state": 0.5, "screening": -0.04}, "alignment_and_images_included_in_r²SCAN_eV": 0.26, "reference_sites_in_r²SCAN": [{"neighbours": "3 W at 2.52 Å", "Bader_charge_e": -0.54}]}], "structure_in_r²SCAN": {"shape": "One H lies between the sites, with 3 W at 1.91 Å.", "largest_force_eV_per_Å": 0.01, "triplet_above_the_closed_shell_at_this_structure_and_k_point_eV": 1.28, "nearest_and_most_shifted_atoms": {"columns": "atom, x, y and z (Å from the defect's middle), Bader charge (e), and initial-state shift (eV; Se 3d and W 4f) from its own site in the perfect crystal, or for one of the defect's own atoms from its reference", "rows": ["H1 0.000 0.000 0.000 -0.36 –", "W2 1.655 -0.956 0.001 +1.16 +0.70", "W3 -1.656 -0.955 0.001 +1.17 +0.69", "W4 -0.001 1.912 0.000 +1.16 +0.70", "Se5 1.667 0.963 -1.685 -0.49 +0.50", "Se6 -0.001 -1.924 -1.685 -0.49 +0.50", "Se7 -0.001 -1.924 1.687 -0.49 +0.50", "Se8 -1.668 0.962 -1.686 -0.49 +0.50", "Se9 1.667 0.963 1.687 -0.49 +0.50", "Se10 -1.667 0.963 1.687 -0.49 +0.50", "W11 -0.002 -3.805 0.001 +1.10 +0.40", "W12 -3.297 1.902 0.000 +1.10 +0.40", "W13 3.296 1.904 0.001 +1.10 +0.40", "Se14 3.284 -1.897 -1.676 -0.52 +0.42", "Se15 -3.285 -1.896 1.677 -0.52 +0.41", "Se16 3.284 -1.898 1.678 -0.52 +0.42"]}, "primitive_cell_Å": ["3.2820 0.0000 0.0000", "-1.6410 2.8423 0.0000", "0.0000 0.0000 12.9600"], "supercell_matrix": [[0, -4, 0], [1, 0, 1], [-5, -3, 0]], "nearest_image_Å": 13.1}, "run_times": ["r²SCAN relaxation in VASP, with core levels and a triplet's single point (121 atoms): 616 s on 16 vCPUs (AMD EPYC).", "r²SCAN relaxation of the perfect cell in VASP, with core levels (120 atoms): 341 s on 16 vCPUs (AMD EPYC).", "r²SCAN single point in VASP, and its Bader charges in critic2, 2 runs (120 to 121 atoms): 148 to 173 s each on 16 vCPUs (Intel Xeon).", "r²SCAN single points without a core hole and with each, in VASP, from a semilocal warm-up, 3 runs (120 to 121 atoms): 311 to 579 s each on 16 vCPUs (AMD EPYC).", "HSE06 single point without a core hole, in VASP, from a semilocal warm-up, 2 runs (120 to 121 atoms): 890 to 1,001 s each on 16 vCPUs (AMD EPYC).", "HSE06 single point with a core hole, in VASP, from a semilocal warm-up, 4 runs (120 to 121 atoms): 993 to 1,272 s each on 16 vCPUs (AMD EPYC).", "PBEsol single points without a core hole and with each, in VASP, from a semilocal warm-up, 3 runs (120 to 121 atoms): 219 to 370 s each on 16 vCPUs (AMD EPYC, Intel Xeon).", "PBEsol single point without a core hole, in VASP, from a semilocal warm-up (120 atoms): 109 s on 16 vCPUs (AMD EPYC)."]}